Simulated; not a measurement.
{"formula": "Ni3Rh4Ir", "space_group": "C2/m", "property": "magnetocrystalline anisotropy and orbital moments", "method": {"name": "r²SCAN with spin–orbit coupling, in the projected form, by second variation, summed by tetrahedra, without the spins' canting", "program": "dft", "known_error": "On 20 ferromagnetic metals in our tests, given their measured structures and orders, it had the measured easy direction for 16 and the anisotropy constant within a factor of two for 10, but another order can reverse its sign. r²SCAN has no unique form for spins that can tilt. On 60 random magnets with small cells, in the DFT code but with smearing, older PAW data and coarser k-meshes, the spin–orbit part in its multicollinear form, which we trust less, differed from the projected form's by a median of 21%, and had the other sign for 6."}, "notes": ["The anisotropy field is 2K/M, the magnetic hardness is √(K/μ₀M²), and the bound on the energy product is for a coercivity as large as that field.", "The anisotropy is for 0 K, and includes the dipolar energy. We haven't tested the orbital moments against measurements.", "An element's sites are numbered as they come in the structure.", "The remaining notes are on the crystal's structure and ground state.", "r²SCAN can give a metal moments that are too large, or that the real one lacks, and can choose the wrong order."], "caution": "Some of these results are doubtful; see the notes after them.", "values": {"anisotropy_constant_MJ_per_m3": 0.41, "anisotropy_energy_meV_per_magnetic_atom": 0.052, "easy_axis": "[−0.84 0 1]", "hard_axis": "[0.92 0 1]", "direction_is_clear_of_the_k_point_error": true, "anisotropy_field_T": 1.8, "magnetic_hardness_parameter": 1.28, "bound_on_the_energy_product_kJ_per_m3": 62, "spin_magnetisation_T": 0.56, "orbital_moments_μB": {"spins along [−0.84 0 1]": {"Ni1": 0.041, "Ni2": 0.037, "Rh1": 0.047, "Rh2": 0.063, "Ir": -0.005}, "spins along b": {"Ni1": 0.048, "Ni2": 0.047, "Rh1": 0.044, "Rh2": 0.064, "Ir": -0.02}}}, "structure": {"cell": {"a": 8.29, "b": 3.72, "c": 7.452, "beta": 116.9}, "sites": [["Ni", "2a", 0, 0, 0], ["Ni", "4i", 0.4981, 0, 0.2474], ["Rh", "4i", 0.2475, 0, 0.3724], ["Rh", "4i", 0.253, 0, 0.8786], ["Ir", "2c", 0, 0, 0.5]], "relaxed_in": "r²SCAN", "starting_structure": "a calculated one from the Alexandria database"}, "ground_state": {"method": "r²SCAN", "program": "dft", "energy_above_hull_meV_per_atom": 40, "magnetic_order": "ferromagnetic"}, "notes_on_the_results": {"notes": ["Spin–orbit coupling is added to the collinear state by second variation. In r²SCAN the spin moments within atomic spheres are Ni1 0.90, Ni2 0.92, Rh1 0.40, Rh2 0.68, Ir 0.28 μB. The magnetic atoms are taken to be those of Ni1, Ni2 and Rh2.", "The easiest direction is [−0.84 0 1]. Spins along b cost 0.052 meV per magnetic atom more, and along [0.92 0 1], the hardest, 0.509. The barrier between the first two is K = 0.41 MJ/m³, to within about 0.18 from the k-points and how they are summed.", "In meV per magnetic atom, the energy along b less that along [−0.84 0 1] is made of +0.0062 from spin–orbit coupling in second variation with smearing, +0.0460 from removing the smearing and −0.0002 from the dipolar fields between the atoms (without a sample's shape). Half the change in each element's spin–orbit energy is Ni −0.1014, Rh +0.2501, Ir −0.1957. That splits what two elements cause together equally between them, and would add up to the first part if second order were exact. The shares leave out what removing the smearing adds, so they are at best a rough guide to which element causes the anisotropy.", "Orbital moments are means over a site's atoms, projected on orthogonalised (Löwdin) atomic orbitals, in second variation, and positive where parallel to the atom's spin.", "The elements' parts nearly cancel, so second variation may be far off a self-consistent result.", "The dipolar part is summed over the spin density of the run without spin–orbit coupling. It leaves out each atom's field on itself, taking an atom to be all the points that lie nearest to it.", "In its projected form, r²SCAN sees the spin density only along the direction that is being tested, so a tilt of the spins away from that direction has no exchange field. Symmetry lets the spins cant when they lie along some of these directions. The projected form leaves out the energy of that canting, which can exceed the whole anisotropy, and reverse its sign.", "The finest k-mesh has 12,150 points. The directions' energies are summed on it by tetrahedra, which have no smearing but converge more slowly with the k-mesh. The density, the spin and orbital moments and the elements' shares have a Gaussian smearing of 0.1 eV. The PAW data and the cutoff, of 627 eV, are the defaults of the DFT code."]}, "run_times": {"this_property": ["r²SCAN single point (8 atoms, 450 k-points, spin-polarised): 54 s on 8 vCPUs (Intel Xeon).", "NumPy and SciPy, dipolar sum over the spin density: 4 s on 8 vCPUs (Intel Xeon).", "r²SCAN single point with force-theorem magnetic anisotropy, continued from the converged state, 2 runs (8 atoms, 450 k-points, spin-polarised): 8.6 min (3,600-point k-mesh for the non-self-consistent bands) and 22 min (12,150-point k-mesh for the non-self-consistent bands) on 8 vCPUs (Intel Xeon).", "Together these used 4.2 vCPU-hours."]}}